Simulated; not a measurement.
{"formula": "Ca2LaTaN4", "space_group": "Pmn2_1", "property": "Raman spectrum", "method": {"name": "harmonic modes at Γ, from force constants, Born charges and Raman tensors by perturbation theory in r²SCAN, with Placzek's formula for a powder's areas at 532 nm and 300 K, off resonance", "program": "The DFT code, with our own scripts for the modes, their symmetries and their areas", "known_error": "In our tests on 40 insulators, half of 110 measured Raman lines were met within 1.4%, and nine in ten within 7%; the line of largest area was the one that is measured strongest in 8 of 10 crystals (whose spectra we took from memory), and no efficiency was set against a measured one."}, "notes": ["Strongest means of largest area. Widths aren't calculated, and a narrow line may stand taller.", "Only a few kinds of bond are examined in naming a mode's motion, so it may also stretch others.", "Polar modes are given at their transverse frequencies, with only the Raman area that is scattered within about 15 cm⁻¹ of those. Their longitudinal and oblique waves scatter at other frequencies, and are left out of the lines, the total and the shares.", "Stability away from Γ wasn't calculated.", "The values leave out spin–orbit coupling.", "The remaining notes are on the crystal's structure and ground state.", "The gap in r²SCAN is typically 20 to 30% too narrow, by our tests."], "caution": "Some of these results are doubtful; see the notes after them.", "values": {"lines_allowed_by_symmetry": 45, "strongest_line_cm-1": 406, "strongest_line_percent_of_area": 16, "strongest_line_efficiency_1e-9_per_cm_per_sr": 210, "total_efficiency_1e-9_per_cm_per_sr": 1300, "lines": [{"frequency_cm-1": 64, "symmetry": "A2", "area_percent_of_strongest": 34, "kinetic_energy_and_motion": "La 48%, Ta 31%"}, {"frequency_cm-1": 100, "symmetry": "A1", "area_percent_of_strongest": 8, "kinetic_energy_and_motion": "La 63%, Ta 25%"}, {"frequency_cm-1": 106, "symmetry": "B2", "area_percent_of_strongest": 1, "kinetic_energy_and_motion": "La 73%, Ta 23%"}, {"frequency_cm-1": 126, "symmetry": "B2", "area_percent_of_strongest": 6, "kinetic_energy_and_motion": "Ta 59%, La 23%; shifts TaN₄ groups"}, {"frequency_cm-1": 132, "symmetry": "A1", "area_percent_of_strongest": 9, "kinetic_energy_and_motion": "Ta 51%, La 32%; shifts TaN₄ groups"}, {"frequency_cm-1": 137, "symmetry": "B1", "area_percent_of_strongest": 2, "kinetic_energy_and_motion": "La 46%, Ca 28%"}, {"frequency_cm-1": 141, "symmetry": "A2", "area_percent_of_strongest": 1, "kinetic_energy_and_motion": "Ca 62%, N 19%, La 18%"}, {"frequency_cm-1": 149, "symmetry": "A1", "area_percent_of_strongest": 51, "kinetic_energy_and_motion": "La 52%, Ta 31%"}, {"frequency_cm-1": 154, "symmetry": "A2", "area_percent_of_strongest": 21, "kinetic_energy_and_motion": "Ta 46%, La 25%, Ca 18%"}, {"frequency_cm-1": 171, "symmetry": "B2", "area_percent_of_strongest": 4, "kinetic_energy_and_motion": "La 59%, Ta 29%"}, {"frequency_cm-1": 193, "symmetry": "B1", "area_percent_of_strongest": "<1", "kinetic_energy_and_motion": "Ca 75%, La 17%"}, {"frequency_cm-1": 194, "symmetry": "A2", "area_percent_of_strongest": 3, "kinetic_energy_and_motion": "Ca 88%"}, {"frequency_cm-1": 207, "symmetry": "A1", "area_percent_of_strongest": 10, "kinetic_energy_and_motion": "Ca 82%"}, {"frequency_cm-1": 212, "symmetry": "B1", "area_percent_of_strongest": 1, "kinetic_energy_and_motion": "Ca 59%, Ta 26%"}, {"frequency_cm-1": 228, "symmetry": "B2", "area_percent_of_strongest": "<1", "kinetic_energy_and_motion": "Ca 77%"}, {"frequency_cm-1": 234, "symmetry": "B1", "area_percent_of_strongest": "<1", "kinetic_energy_and_motion": "Ca 83%"}, {"frequency_cm-1": 237, "symmetry": "B2", "area_percent_of_strongest": "<1", "kinetic_energy_and_motion": "Ca 83%"}, {"frequency_cm-1": 243, "symmetry": "A2", "area_percent_of_strongest": 5, "kinetic_energy_and_motion": "Ca 90%"}, {"frequency_cm-1": 258, "symmetry": "A1", "area_percent_of_strongest": 20, "kinetic_energy_and_motion": "Ca 86%"}, {"frequency_cm-1": 270, "symmetry": "A1", "area_percent_of_strongest": 32, "kinetic_energy_and_motion": "Ca 75%"}, {"frequency_cm-1": 286, "symmetry": "B2", "area_percent_of_strongest": 10, "kinetic_energy_and_motion": "N 59%, Ca 36%"}, {"frequency_cm-1": 288, "symmetry": "B2", "area_percent_of_strongest": 8, "kinetic_energy_and_motion": "Ca 64%, N 28%"}, {"frequency_cm-1": 294, "symmetry": "A2", "area_percent_of_strongest": 11, "kinetic_energy_and_motion": "N 85%; turns TaN₄ groups"}, {"frequency_cm-1": 303, "symmetry": "A1", "area_percent_of_strongest": 19, "kinetic_energy_and_motion": "N 82%; stretches La–N"}, {"frequency_cm-1": 316, "symmetry": "B1", "area_percent_of_strongest": 3, "kinetic_energy_and_motion": "N 81%, Ca 16%; turns TaN₄ groups"}, {"frequency_cm-1": 338, "symmetry": "A2", "area_percent_of_strongest": 8, "kinetic_energy_and_motion": "N 80%, Ca 15%; turns TaN₄ groups"}, {"frequency_cm-1": 343, "symmetry": "A1", "area_percent_of_strongest": 16, "kinetic_energy_and_motion": "N 85%; bends TaN₄ groups"}, {"frequency_cm-1": 356, "symmetry": "B1", "area_percent_of_strongest": 3, "kinetic_energy_and_motion": "N 96%; turns TaN₄ groups"}, {"frequency_cm-1": 385, "symmetry": "B2", "area_percent_of_strongest": 5, "kinetic_energy_and_motion": "N 86%; bends TaN₄ groups"}, {"frequency_cm-1": 394, "symmetry": "B1", "area_percent_of_strongest": 27, "kinetic_energy_and_motion": "N 88%; bends TaN₄ groups"}, {"frequency_cm-1": 403, "symmetry": "A2", "area_percent_of_strongest": 66, "kinetic_energy_and_motion": "N 94%; bends TaN₄ groups"}, {"frequency_cm-1": 406, "symmetry": "A1", "area_percent_of_strongest": 100, "kinetic_energy_and_motion": "N 94%; bends TaN₄ groups"}, {"frequency_cm-1": 442, "symmetry": "B2", "area_percent_of_strongest": 7, "kinetic_energy_and_motion": "N 91%; bends TaN₄ groups"}, {"frequency_cm-1": 488, "symmetry": "B2", "area_percent_of_strongest": 18, "kinetic_energy_and_motion": "N 96%; bends TaN₄ groups"}, {"frequency_cm-1": 496, "symmetry": "B1", "area_percent_of_strongest": 8, "kinetic_energy_and_motion": "N 92%; bends TaN₄ groups"}, {"frequency_cm-1": 503, "symmetry": "A2", "area_percent_of_strongest": 13, "kinetic_energy_and_motion": "N 93%; bends TaN₄ groups"}, {"frequency_cm-1": 512, "symmetry": "A1", "area_percent_of_strongest": 11, "kinetic_energy_and_motion": "N 97%; bends TaN₄ groups"}, {"frequency_cm-1": 587, "symmetry": "B1", "area_percent_of_strongest": 3, "kinetic_energy_and_motion": "N 91%; stretches Ta–N antisymmetrically"}, {"frequency_cm-1": 591, "symmetry": "A1", "area_percent_of_strongest": 24, "kinetic_energy_and_motion": "N 91%; stretches Ta–N antisymmetrically"}, {"frequency_cm-1": 627, "symmetry": "A1", "area_percent_of_strongest": 3, "kinetic_energy_and_motion": "N 94%; stretches Ta–N antisymmetrically"}, {"frequency_cm-1": 628, "symmetry": "A2", "area_percent_of_strongest": 29, "kinetic_energy_and_motion": "N 91%; stretches Ta–N antisymmetrically"}, {"frequency_cm-1": 638, "symmetry": "B2", "area_percent_of_strongest": "<1", "kinetic_energy_and_motion": "N 92%; stretches Ta–N antisymmetrically"}, {"frequency_cm-1": 669, "symmetry": "B2", "area_percent_of_strongest": "<1", "kinetic_energy_and_motion": "N 94%; stretches Ta–N antisymmetrically"}, {"frequency_cm-1": 795, "symmetry": "A1", "area_percent_of_strongest": 25, "kinetic_energy_and_motion": "N 100%; stretches Ta–N symmetrically"}, {"frequency_cm-1": 798, "symmetry": "B2", "area_percent_of_strongest": 1, "kinetic_energy_and_motion": "N 99%; stretches Ta–N symmetrically"}], "optical_modes_by_where_symmetry_allows_them": {"Raman": "10A2", "Raman and infrared": "13A1 + 9B1 + 13B2"}, "mean_electronic_permittivity": 5.38}, "structure": {"cell": {"a": 7.709, "b": 6.746, "c": 5.414}, "sites": [["Ca", "4b", 0.2468, 0.1661, 0], ["La", "2a", 0, 0.3498, 0.4983], ["Ta", "2a", 0, 0.6813, 0.0288], ["N", "2a", 0, 0.3929, 0.9641], ["N", "2a", 0, 0.6822, 0.3834], ["N", "4b", 0.2187, 0.8173, 0.9446]], "relaxed_in": "r²SCAN", "starting_structure": "a calculated one from the Alexandria database"}, "ground_state": {"method": "r²SCAN", "program": "dft", "energy_above_hull_meV_per_atom": 0, "magnetic_order": "none"}, "notes_on_the_results": {"notes": ["The line at 403 cm⁻¹ is 66% as strong as the strongest, so the calculation's error could make them change places.", "In the vibration at 406 cm⁻¹, with the largest move of an atom taken as 0.1 Å, the first-order changes of length include −0.01 to +0.02 Å for Ta–N (1.92 to 1.98 Å long), −0.05 to +0.07 Å for Ca–N (2.29 to 2.45 Å long, and changing most at 2.38) and −0.09 to +0.11 Å for La–N (2.33 to 2.54 Å long, and changing most at 2.33).", "For the three strongest lines, the sites with at least 15% of the kinetic energy are: N3 (54%) and N2 (34%) in the A1 line at 406 cm⁻¹; N1 (47%) and N3 (46%) in the A2 line at 403 cm⁻¹; La (52%) and Ta (31%) in the A1 line at 149 cm⁻¹. An element's sites are numbered in the structure's order.", "With a least direct gap of only 2.53 eV in r²SCAN, the Raman strengths are rough, and in our test a gap of 1.2 eV gave ZnO the wrong strongest line. They grow fast as a gap narrows, so any error in the gap shows in them, and a laser of 2.33 eV that is near the real gap, or above it, gives other strengths, by resonance."]}, "run_times": {"this_property": ["r²SCAN DFPT Γ-point phonons, permittivity and Born charges with their ground state (16 atoms, 48 k-points, further k-points of its own for the field's response): 55 s on 16 vCPUs (AMD EPYC).", "r²SCAN DFPT Raman tensors and χ⁽²⁾ with their ground state (16 atoms, 60 k-points, further k-points of its own for the field's response): 4.6 min on 16 vCPUs (Intel Xeon).", "Together these used 89 vCPU-minutes."]}}